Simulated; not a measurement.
{"formula": "Ba3BiRu2O9", "space_group": "C2/c", "property": "altermagnetism and spin splitting", "method": {"name": "r²SCAN", "program": "dft", "known_error": "Its classing of a given order agreed with a second analysis for all 137 antiferromagnets in our tests, so it is as sure as the calculated order and structure."}, "notes": ["These values belong to the calculated collinear order, which may well not be the real one, and another order would have others.", "The values leave out spin–orbit coupling.", "The remaining notes are on the crystal's structure and ground state.", "The ground state's band edges weren't searched for again with spin–orbit coupling, so its gap with that may be too wide. The ground state's two gaps alone don't show whether spin–orbit coupling has inverted the bands.", "The magnetic orders were compared without spin–orbit coupling, which is strong on Ru, and can change which is lowest.", "r²SCAN can choose the wrong magnetic order, or give one to a crystal that really has none."], "caution": "The crystal's structure or ground state is in some doubt; see the notes after the results.", "values": {"is_altermagnet": false, "largest_spin_moment_within_a_sphere_μB": 1.38, "best_other_order_less_best_altermagnet_meV_per_magnetic_atom": -129}, "structure": {"cell": {"a": 5.962, "b": 10.307, "c": 14.76, "beta": 90.95}, "sites": [["Ba", "4e", 0, 0.002, 0.25], ["Ba", "8f", 0.0045, 0.334, 0.6016], ["Bi", "4a", 0, 0, 0], ["Ru", "8f", 0.0106, 0.3332, 0.1635], ["O", "4e", 0, 0.4891, 0.25], ["O", "8f", 0.0276, 0.1742, 0.0945], ["O", "8f", 0.2079, 0.4101, 0.4188], ["O", "8f", 0.2323, 0.2569, 0.2572], ["O", "8f", 0.2393, 0.0903, 0.8993]], "relaxed_in": "r²SCAN", "starting_structure": "a measured one from the Crystallography Open Database"}, "ground_state": {"method": "r²SCAN", "program": "dft", "energy_above_hull_meV_per_atom": 6, "magnetic_order": "antiferromagnetic"}, "notes_on_the_results": {"notes": ["In the calculated order, spins are parallel out to 2.56 Å, and opposed in all of the Ru–Ru pairs at 5.90 Å and in all at 5.93 Å. The real crystal's pattern can be another.", "It isn't an altermagnet, since an inversion takes one spin's atoms to the other's, which makes the two spins' bands the same at every k-point. Of the orders that were searched, the best altermagnet lies 129 meV per Ru higher. That compares the best order of each sort on the structure and k-points of the search's rougher runs, and so leaves out what each gains by relaxing.", "The remaining notes are on the crystal's structure and ground state.", "Without a U, the gap in r²SCAN of a compound with moments on an open d shell can be several times too narrow."]}}